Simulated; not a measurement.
{"formula": "C6H7ClCoN2O3", "space_group": "P2_1/c", "property": "band gap", "method": {"name": "HSE06, without phonons or spin–orbit coupling", "program": "dft", "known_error": "In our tests on 44 magnetic insulators of 3d metals, HSE06 missed the measured gap, mostly an edge of absorption, by 0.7 eV on average, and was usually too wide."}, "notes": ["Whether the gap is direct is judged in the zone of the magnetic cell, which is twice as large as the crystal's primitive cell and folds its bands.", "Excitations within a partly filled d shell can absorb light far below this gap.", "The remaining notes are on the crystal's structure and ground state.", "r²SCAN+rVV10 can choose the wrong magnetic order, or give one to a crystal that really has none."], "values": {"band_gap_eV": 3.17, "gap_type": "direct", "least_direct_gap_eV": 3.17}, "structure": {"cell": {"a": 7.282, "b": 9.943, "c": 12.873, "beta": 120.11}, "sites": [["Co", "4e", 0.1529, 0.2015, 0.2673], ["C", "4e", 0.1574, 0.5943, 0.7942], ["C", "4e", 0.1652, 0.6184, 0.1418], ["C", "4e", 0.2457, 0.6058, 0.4749], ["C", "4e", 0.2678, 0.6977, 0.8902], ["C", "4e", 0.4412, 0.6334, 0.5757], ["C", "4e", 0.468, 0.6747, 0.9877], ["O", "4e", 0.0529, 0.1353, 0.392], ["O", "4e", 0.0376, 0.115, 0.7775], ["O", "4e", 0.2628, 0.0055, 0.2949], ["N", "4e", 0.1567, 0.6919, 0.3827], ["N", "4e", 0.4467, 0.2434, 0.9177], ["H", "4e", 0.123, 0.1849, 0.4689], ["H", "4e", 0.1761, 0.5813, 0.0651], ["H", "4e", 0.1594, 0.5147, 0.4688], ["H", "4e", 0.2319, 0.5432, 0.2125], ["H", "4e", 0.2544, 0.7121, 0.1749], ["H", "4e", 0.4417, 0.0878, 0.5102], ["H", "4e", 0.4939, 0.0673, 0.847], ["Cl", "4e", 0.286, 0.2359, 0.1363]], "relaxed_in": "r²SCAN+rVV10", "starting_structure": "a measured one from the Crystallography Open Database"}, "ground_state": {"method": "r²SCAN+rVV10", "program": "dft", "energy_above_hull_meV_per_atom": 227, "band_gap_eV": 1.51, "magnetic_order": "antiferromagnetic"}, "notes_on_the_results": {"notes": ["The remaining notes are on the crystal's structure and ground state.", "Its volume ends 7% smaller than in the measured structure from which it began. The calculation leaves out thermal and zero-point expansion."]}, "run_times": {"this_property": ["HSE06 single point with band energies (160 atoms, 4 k-points, bands at 3 k-points, spin-polarised): 2.9 min on 32 vCPUs (AMD EPYC)."]}}